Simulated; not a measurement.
{"formula": "MgIrAs", "space_group": "P-62m", "property": "Mössbauer parameters", "of": {"nucleus": "193Ir"}, "method": {"name": "r²SCAN", "program": "dft", "known_error": "These runs use's own PAW data, which differ from the ground state's."}, "notes": ["Spin–orbit coupling is left out, which can move the gradients at and beside Ir. In our tests it moved some heavy elements' by next to nothing, and Bi's in Bi₂Se₃ by over half.", "Where the asymmetry is near 1, the signs and Vzz's axis say little."], "structure": {"cell": {"a": 6.547, "c": 3.89}, "sites": [["Mg", "3f", 0.4204, 0, 0], ["Ir", "3g", 0.7554, 0, 0.5], ["As", "1a", 0, 0, 0], ["As", "2d", "1/3", "2/3", 0.5]], "relaxed_in": "r²SCAN", "starting_structure": "a calculated one from the Alexandria database"}, "values": {"sites": {"Ir": {"isomer_shift_mm_per_s": -0.78, "quadrupole_splitting_mm_per_s": 1.25, "Vzz_1e21_V_per_m2": 7.01, "asymmetry": 1.0}}}, "ground_state": {"method": "r²SCAN", "program": "dft", "energy_above_hull_meV_per_atom": 80, "magnetic_order": "none"}, "notes_on_the_results": {"notes": ["The parameters are for atoms at rest. Velocities are for the γ ray of 73 keV. The splitting has the sign of eQVzz, for the ground level's tabulated quadrupole moment Q of +751 mb (Stone, IAEA, INDC(NDS)-0833, 2021).", "At Ir the asymmetry is so near 1 that the quadrupole splitting and Vzz have no sign.", "By Löwdin's projections in the DFT code, Ir's d orbitals hold 8.30 electrons, and dxy + dx²−y² − (dxz + dyz)/2 − dz² is −0.23, with z along the axis of Vzz. These counts move charge from anions to cations, so they compare only between sites with like neighbours, and to about 0.03 electron. A positive imbalance makes Vzz more positive, but uneven p orbitals, which aren't counted, often outweigh it.", "The isomer shift is against Ir metal, from the density at the nucleus by a straight line that is fitted to the measured shifts of 7 sites. So few sites make the known error itself unsure, and five of them are complex ions, which we calculated in salts of our own choice."]}, "run_times": {"this_property": ["r²SCAN single point with electric field gradients (9 atoms, 3,549 k-points): 2.5 min on 4 vCPUs (Intel Xeon).", "r²SCAN single point with electric field gradients on a coarser k-mesh as a check (9 atoms, 1,600 k-points): 94 s on 4 vCPUs (Intel Xeon).", "r²SCAN single point (9 atoms, 832 k-points): 56 s on 4 vCPUs (Intel Xeon).", "Together these used 20 vCPU-minutes."]}}